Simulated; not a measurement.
{"formula": "La2Rh5Zn2In", "space_group": "P4/mbm", "property": "relaxed structure and formation energy", "method": {"name": "r²SCAN", "program": "dft", "known_error": "On alloys and other crystals with few anions or none in our tests, it missed measured formation enthalpies by 0.05 eV per atom and volumes by 1.5% on average. Its competing phases and elements may have used any of our builds. Put on one zero, their energies agreed within 0.13 meV per atom in nine of ten, but about one magnetic run in fifty ended in another state."}, "notes": ["A learned potential took the relaxation's first steps, and DFT finished it. No distortion of lower symmetry was looked for, except any that an order of spins or orbitals brings, so the crystal may be unstable against one.", "The hull is built from a list of measured and predicted phases of these elements, in the same method. Most of those were relaxed by a learned potential and then loosely by DFT, which in a few left the potential's cell as it was.", "In our tests the cohesive energies of 22 transition metals missed by 0.4 eV per atom on average, and a compound carries its elements' errors in proportion.", "The states at the Fermi level are averaged over about 0.1 eV.", "A label such as Rh1 counts that element's sites, in the structure's order.", "The formation energy is relative to double hcp La, fcc Rh, hcp Zn and tetragonal In.", "Our list of phases has no other structure of this formula, so none was compared."], "values": {"formation_energy_eV_per_atom": -0.612, "energy_above_hull_meV_per_atom": 52, "cohesive_energy_eV_per_atom": 4.65, "band_gap_eV": 0.0, "states_at_fermi_level_per_eV_per_atom": 0.5, "unenhanced_sommerfeld_coefficient_mJ_per_K2_per_mol_of_atoms": 1.19, "density_g_per_cm3": 9.68, "volume_Å3_per_atom": 17.81, "magnetic_order": "none", "dimensions_of_bonding": 3, "is_polar": false, "nearest_neighbours_Å": {"Rh–Zn": 2.5, "La–Zn": 2.81, "Rh–In": 2.84}, "neighbours": {"La": "3 Zn (1 at 2.81 and 2 at 2.97 Å), 10 Rh (2 at 3.07, 4 at 3.14 and 4 at 3.23 Å), 2 In at 3.62 Å and 2 La at 3.69 Å", "Rh1": "4 Zn at 2.50 Å, 4 Rh at 2.93 Å and 4 La at 3.07 Å", "Rh2": "2 Zn at 2.54 Å (93° apart), 2 In at 2.84 Å, 4 Rh (1 at 2.93, 2 at 3.05 and 1 at 3.10 Å) and 4 La (2 at 3.14 and 2 at 3.23 Å)", "Zn": "6 Rh (2 at 2.50 and 4 at 2.54 Å) and 3 La (1 at 2.81 and 2 at 2.97 Å)", "In": "8 Rh at 2.84 Å [cube]"}, "shortest_distances_of_other_pairs_Å": {"Zn–Zn": 3.36, "In–In": 3.69, "Zn–In": 3.91}, "lowest_mixture_of_other_formulas": [{"formula": "La3Rh7Zn2", "space_group": "R-3m", "share_of_atoms": 0.494, "formation_energy_eV_per_atom": -0.674, "structure_is_from": "Alexandria"}, {"formula": "La2Rh4In3", "space_group": "Cmce", "share_of_atoms": 0.212, "formation_energy_eV_per_atom": -0.739, "structure_is_from": "OQMD"}, {"formula": "LaRh2Zn3", "space_group": "P6/mmm", "share_of_atoms": 0.176, "formation_energy_eV_per_atom": -0.65, "structure_is_from": "our own calculations"}, {"formula": "Rh2ZnIn", "space_group": "Fm-3m", "share_of_atoms": 0.118, "formation_energy_eV_per_atom": -0.507, "structure_is_from": "the Materials Project"}], "energy_above_that_mixture_meV_per_atom": 52}, "structure": {"cell": {"a": 9.818, "c": 3.695}, "sites": [["La", "4g", 0.1767, 0.6767, 0], ["Rh", "2c", 0, 0.5, 0.5], ["Rh", "8j", 0.0672, 0.2092, 0.5], ["Zn", "4g", 0.379, 0.879, 0], ["In", "2a", 0, 0, 0]], "relaxed_in": "r²SCAN", "before_relaxation": {"source": "a calculated one from the Alexandria database", "space_group": "P4/mbm", "cell": {"a": 9.907, "c": 3.718}, "sites": [["La", "4g", 0.1762, 0.6762, 0], ["Rh", "2c", 0, 0.5, 0.5], ["Rh", "8j", 0.0668, 0.2086, 0.5], ["Zn", "4g", 0.3786, 0.8786, 0], ["In", "2a", 0, 0, 0]]}}, "notes_on_the_results": {"notes": ["No lower state came from starting with parallel or opposed spins."]}, "run_times": {"relaxation_and_ground_state": ["The learned potential PET-MAD, first guess at the structure, which DFT may not use (20 atoms): 8 s on 4 vCPUs (AMD EPYC).", "r²SCAN single point, 7 runs (20 atoms): from 17 s (32 k-points, spin-polarised) to 61 s (90 k-points, spin-polarised, light settings) on 4 vCPUs, summing to 5.0 min.", "r²SCAN single point, 6 runs: from 16 s (20 atoms, 252 k-points) to 40 s (40 atoms, 54 k-points, spin-polarised, light settings) on 16 vCPUs (Intel Xeon), summing to 2.3 min.", "r²SCAN relaxation, 2 runs (20 atoms): 14 s (252 k-points, 4 steps) and 19 s (108 k-points, 5 steps) on 16 vCPUs.", "r²SCAN single point with band energies (20 atoms, 126 k-points, bands at 87 k-points): 30 s on 16 vCPUs (Intel Xeon).", "Together these used 74 vCPU-minutes."]}}